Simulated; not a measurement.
{"formula": "SrAlSn3", "space_group": "I4mm", "property": "Mössbauer parameters", "of": {"nucleus": "119Sn"}, "method": {"name": "r²SCAN", "program": "dft", "known_error": "In our tests its isomer shifts missed 27 measured ones by 0.12 mm/s on average, and its splittings were typically a quarter off, and too large for tin(II)."}, "notes": ["The parameters are for atoms at rest. Velocities are for the γ ray of 23.87 keV. The splitting has the sign of eQVzz, for the excited level's tabulated quadrupole moment Q of −132 mb (Stone, IAEA, INDC(NDS)-0833, 2021). A site's number counts its element's sites in the structure's order.", "The isomer shift is against CaSnO₃ or SnO₂, from the density at the nucleus by a straight line that is fitted to the measured shifts of 27 sites. How well it ranks similar crystals hasn't been tested.", "Spin–orbit coupling is left out, which can move the gradients at and beside Sn. In our tests it moved some heavy elements' by next to nothing, and Bi's in Bi₂Se₃ by over half.", "The remaining notes are on the crystal's structure and ground state.", "r²SCAN puts grey tin, the reference for Sn, about 0.1 eV per atom too far below white tin, the metal (against the real difference in Mehl et al., arXiv:2010.07168). So a metal's formation energy can be about 0.1 eV too high for each Sn atom, as our fit to measured intermetallics also finds, with a wide scatter. That changes its energy above the hull only where elemental Sn is a competing phase."], "values": {"sites": {"Sn1": {"isomer_shift_mm_per_s": 2.08, "quadrupole_splitting_mm_per_s": 1.18, "Vzz_1e21_V_per_m2": -14.2, "asymmetry": 0, "Vzz_axis": "along c (towards a neighbouring Al)"}, "Sn2": {"isomer_shift_mm_per_s": 2.33, "quadrupole_splitting_mm_per_s": -1.35, "Vzz_1e21_V_per_m2": 14.8, "asymmetry": 0.8, "Vzz_axis": "at right angles to c"}}, "mean_isomer_shift_mm_per_s": 2.24}, "structure": {"cell": {"a": 5.313, "c": 10.17}, "sites": [["Sr", "2a", 0, 0, 0], ["Al", "2a", 0, 0, 0.3502], ["Sn", "2a", 0, 0, 0.6168], ["Sn", "4b", 0, 0.5, 0.2505]], "relaxed_in": "r²SCAN", "starting_structure": "a calculated one from the Alexandria database"}, "ground_state": {"method": "r²SCAN", "program": "dft", "energy_above_hull_meV_per_atom": 102, "magnetic_order": "none"}, "notes_on_the_results": {"notes": ["By Löwdin's projections, Sn1's valence shell holds 1.35 s and 2.69 p electrons, of which the p orbital along the axis of Vzz holds 0.99 electrons, and the two across it 0.85 each on average; Sn2's valence shell holds 1.43 s and 2.68 p electrons, of which the p orbital along the axis of Vzz holds 0.76 electrons, and the two across it 0.96 each on average. These counts move charge from anions to cations, so they compare only between sites with like neighbours, and to about 0.03 electron. In our tests such counts followed large changes of a gradient, but not always those of about 10%. In a few test crystals an s electron was worth about +3.6 mm/s of shift, and a p electron −0.4.", "The remaining notes are on the crystal's structure and ground state.", "The crystal's relaxation began in space group Fmm2 with 5 atoms in the primitive cell, and ended within 0.03 Å of the higher symmetry of space group I4mm."]}, "run_times": {"this_property": ["r²SCAN single point with electric field gradients (5 atoms, 3,200 k-points): 11 s on 16 vCPUs (AMD EPYC).", "r²SCAN single point with electric field gradients (5 atoms, 1,600 k-points): 16 s on 4 vCPUs (AMD EPYC).", "r²SCAN single point (5 atoms, 600 k-points): 11 s on 4 vCPUs (AMD EPYC).", "Together these used 4.7 vCPU-minutes."]}}